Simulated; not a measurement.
{"formula": "Au2InAsSe4", "space_group": "P1", "property": "refractive index and optical absorption", "method": {"name": "r²SCAN+rVV10 by independent particles, moved to HSE06's gap, without excitons, local fields, phonons or spin–orbit coupling", "program": "dft", "known_error": "In our tests on 54 crystals with direct gaps over 1.2 eV, it missed the refractive index measured below the gap by 3% on average, while Abbe numbers were about a quarter too high, and absorption near the edge was often only half the measured."}, "notes": ["Local fields, which are strong in a molecule or a molecular ion, would lower the index most along its bonds, and can halve the birefringence. If p, d or f levels of Au form a band edge, spin–orbit coupling mixes them, which can shrink the spread between polarisations.", "The onsets share the error of HSE06's gap. In our tests on 150 semiconductors to which it gave 1 to 4 eV, HSE06 missed the measured gap by 0.3 eV on average, and was up to about 1 eV too narrow in ionic ones."], "caution": "Some of these results are doubtful; see the notes after them.", "values": {"refractive_index_at_long_wavelengths": 3.35, "electronic_permittivity": 11.2, "refractive_index_at_589_nm": 4.38, "refractive_index_at_589_nm_by_polarisation": {"at 53° from b": 3.75, "at 3° from a": 4.63, "at 14° from c": 4.7}, "birefringence_at_long_wavelengths": 0.506, "birefringence_at_589_nm": 0.957, "abbe_number": null, "onset_of_direct_absorption_at_1_per_μm_eV": 1.54, "onset_above_band_gap_eV": 0.2, "onset_of_direct_absorption_at_10_per_μm_eV": 1.98, "direct_absorption_at_589_nm_per_μm": 20, "efficiency_of_an_ideal_solar_cell_0.5_μm_thick_by_direct_absorption_percent": 25.9}, "structure": {"cell": {"a": 6.412, "b": 6.325, "c": 6.739, "alpha": 61.45, "beta": 85.86, "gamma": 59.9}, "sites": [["Au", "1a", 0, 0, 0], ["Au", "1a", 0.079, 0.4827, 0.5788], ["In", "1a", 0.2827, 1.007, 0.5281], ["As", "1a", 0.5352, 0.4963, 0.2835], ["Se", "1a", 0.1782, 0.6728, 0.8487], ["Se", "1a", 0.5399, 0.1632, 0.6807], ["Se", "1a", 0.6528, 0.7783, 0.3449], ["Se", "1a", 0.9199, 0.3078, 0.1521]], "relaxed_in": "r²SCAN+rVV10", "starting_structure": "a calculated one from the Alexandria database"}, "ground_state": {"method": "r²SCAN+rVV10", "program": "dft", "energy_above_hull_meV_per_atom": 122, "magnetic_order": "none"}, "notes_on_the_results": {"notes": ["Every transition is moved up by 0.33 eV, which makes the least direct gap 1.52 eV, as in HSE06. The band gap in HSE06 is 1.34 eV, and without phonons nothing is absorbed between the two.", "The transition across r²SCAN+rVV10's least direct gap, at Γ, is allowed: its Kane energy 2|p|²/m is 1.30 eV, as a mean over polarisations.", "Some polarisation reaches 1 per μm at 1.52 eV, and at 1.84 eV all of them do, a spread of 0.32 eV. The first polarisation lies at 42° from a and the last at 51° from a, 87° apart.", "Up to 9 eV, the mean ε₂, smoothed by 0.1 eV, has peaks of 14 at 2.8 eV and 13 at 3.8 eV.", "Light of 589 nm lies above the direct gap, so the index there is the real part of a complex one, which we haven't tested and which can change fast with the wavelength. The mean index rises by 0.1026 from 656 to 486 nm, for an Abbe number of 32.9, which doesn't count, since the crystal absorbs at or near those wavelengths.", "Sunlight (AM1.5G) offers 35.0 mA/cm² above the band gap of 1.34 eV, of which a film 500 nm thick on a mirror, with no reflection at its front, absorbs 27.2 by direct transitions. With only the radiative loss of a perfect absorber with that gap, a film's efficiency would be 25.9%.", "Spin–orbit coupling, which is left out, narrows the band gap by 0.10 eV, but hardly changes the least direct one.", "The remaining notes are on the crystal's structure and ground state.", "The crystal's relaxation moved far from the starting structure.", "At its size, the gap in r²SCAN+rVV10 is typically 20 to 40% too narrow, by our tests, and can be under half the real one."]}, "run_times": {"this_property": ["HSE06 single point with band energies (8 atoms, 80 k-points, bands at 10 k-points): 67 s on 16 vCPUs (Intel Xeon).", "r²SCAN+rVV10 single point with independent-particle optics (8 atoms, 180 k-points, 103 bands, k·p interpolation between the k-points): 71 s on 16 vCPUs (Intel Xeon).", "r²SCAN+rVV10 single point with independent-particle optics (8 atoms, 180 k-points, 1 k-point for the optics, 13 empty bands): 17 s on 16 vCPUs (AMD EPYC).", "Together these used 41 vCPU-minutes."]}}